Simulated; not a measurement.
{"reaction": "Sc(OMe)3 → ScH(OMe)2 + HCHO", "what": "β-Hydride elimination from OMe in trimethoxoscandium, in the gas", "ligands": {"OMe": "methoxo"}, "about": "Each species is calculated as one uncharged molecule in vacuum, in its lowest form found, whatever its form in a real solid, liquid or vapour. Molecules are chosen to fill series, and some have never been made.", "series": ["β-Hydride elimination from OMe in M(OMe)3, in the gas", "β-Hydride elimination from X in ScX3, in the gas"], "method": {"program": "The DFT code, in Gaussian basis sets, with all electrons and scalar relativity (X2C).", "structures": "Shapes, conformers and spins were searched with the learned potential OrbMol-v2. The lowest few of each spin were then relaxed in PBE0-D3(BJ), which also gave the harmonic vibrations. That used x2c-TZVPPall on C and H, and the energies' basis on other atoms.", "energies": "Single points on those structures, each with a search for lower electronic states, in x2c-TZVPPall (quadruple zeta from K on) with added diffuse functions, and with no counterpoise correction. Open shells are unrestricted, and so is a singlet where that lowers it. Each species has the spin that is lowest in ωB97M-V, which is the main method. ωB97M(2) is a double hybrid.", "CCSD(T)": "On restricted Hartree–Fock orbitals, in x2c-TZVPPall, plus MP2's change on going to x2c-QZVPPall with added diffuse functions. Hf to Hg instead have cc-pwCVTZ-PP and cc-pwCVQZ-PP, with core potentials. The valence is correlated, with any shells just under it, and the rest is frozen. It isn't extrapolated to a complete basis.", "thermal_terms": "An ideal gas at 1 bar, of rigid rotors with PBE0-D3(BJ)'s unscaled harmonic vibrations. The entropy of modes under about 100 cm⁻¹ is damped by Grimme's formula. Only one conformer counts, so entropies and free energies of floppy molecules are rough. All the methods share these terms, and the spin–orbit shift.", "charges_and_bond_orders": "Intrinsic charges and spin populations come from the DFT code's own form of intrinsic atomic orbitals, and bond orders are Wiberg–Mayer indices in similar orbitals.", "spin_orbit_coupling": "Only degenerate radicals' first-order lowering is counted, from their PBE0 orbitals, or for a free atom from the DFT code's built-in PBE atom."}, "check_against_measurements": "This kind of step is unchecked, as the check had no such case. On 16 measured enthalpies of reductive elimination (of H2, CH4, SiH4 or a halogen, mostly from groups 13 and 14), ωB97M-V is off by a mean of 11 kJ/mol (3.7%), and passes the marks that were set beforehand.", "check_of_the_search": "Of 139 random reactions that were searched again, with 2.5 times the effort and other random starts, 0 of 263 species and 2 of 32 saddles came out over 4 kJ/mol lower. The largest fall in a barrier was 41 kJ/mol (13%). The reaction enthalpies moved by a mean of 0.1 kJ/mol (0.04%). That leaves out 1 whose repeat hadn't ended.", "products_less_reactants": {"enthalpy_at_298_K_kJ_per_mol": {"ωB97M-V": 260.5, "PBE0-D3(BJ)": 274.5, "r²SCAN-D4": 277.3, "ωB97M(2)": 265.1, "CCSD(T)": 267.7}, "agreement": "The 5 values agree on its sign. They span 17 kJ/mol, or 6% of ωB97M-V's.", "its_parts_kJ_per_mol": {"ωB97M-V electronic energy": 283.8, "spin–orbit shift": 0.0, "PBE0-D3(BJ) zero-point energy": -24.9, "heating to 298 K": 1.6}, "PBE0-D3(BJ)_entropy_at_298_K_J_per_mol_K": 153, "ωB97M-V_Gibbs_energy_at_1_bar_kJ_per_mol": {"298 K": 215, "500 K": 181, "700 K": 147}, "D3(BJ)_dispersion's_part_of_PBE0's_value_kJ_per_mol": 4.5}, "barrier": {"path": "One step, in the reactant's spin, in which a hydrogen moves from the ligand's β carbon to the centre, through a four-membered ring. No other mechanism was searched, and one may be faster.", "search": "It's the lowest found in 48 tries with the learned potential OrbMol-v2, refined in PBE0-D3(BJ). Only the potential's own saddle, which lies close by, was followed downhill to both sides.", "check_against_measurements": "This reaction counts as unchecked, as the check had too few cases like it. A check on 9 measured activation energies (of β-hydride elimination from alkyls of B, Al and Ga, and of the decay of SiH4, Si2H6 and GeH4) missed its marks, as only 5 gave a saddle in PBE0. With ωB97M-V added for such saddles, 9 of the same cases give one, and ωB97M-V is off by a mean of 10 kJ/mol (6.3%), and most on Si2H6, whose saddle lies under its products. Its changes between like molecules are 83% off, and too few are clear for a verdict.", "notes": ["In enthalpy the saddle lies below the separate products, so parting those takes more than this barrier."], "from_the_separate_reactants_to_the_saddle_without_tunnelling": {"enthalpy_at_298_K_kJ_per_mol": {"ωB97M-V": 180.2, "PBE0-D3(BJ)": 192.1, "r²SCAN-D4": 188.0, "ωB97M(2)": 182.2, "CCSD(T)": 180.7}, "agreement": "The 5 values agree on its sign. They span 12 kJ/mol, or 7% of ωB97M-V's.", "its_parts_kJ_per_mol": {"ωB97M-V electronic energy": 199.3, "spin–orbit shift": 0.0, "PBE0-D3(BJ) zero-point energy": -17.8, "heating to 298 K": -1.3}, "PBE0-D3(BJ)_entropy_at_298_K_J_per_mol_K": 3, "ωB97M-V_Gibbs_energy_at_1_bar_kJ_per_mol": {"298 K": 179, "500 K": 177, "700 K": 175}, "D3(BJ)_dispersion's_part_of_PBE0's_value_kJ_per_mol": -2.0}, "saddle_in_PBE0-D3(BJ)": {"imaginary_wavenumber_cm⁻¹": 266, "breaking": [{"bond": "C–H", "length_Å": 2.653, "order": 0.07}, {"bond": "Sc–O", "length_Å": 2.212, "order": 0.29}], "forming": [{"bond": "Sc–H", "length_Å": 1.893, "order": 0.65}], "moving_hydrogen's_intrinsic_charge_e": -0.47, "centre's_intrinsic_charge_e": 1.28, "atoms_Å": "Sc 0.000 0.000 0.000; C -1.501 -2.075 -1.973; O -0.835 -1.101 -1.250; H -2.461 -1.700 -2.347; H -0.908 -2.396 -2.838; H -1.703 -2.962 -1.361; C 1.714 1.759 -1.507; O 1.890 0.720 -0.896; H -0.579 1.794 -0.173; H 0.791 1.960 -2.062; H 2.508 2.519 -1.529; C 0.418 -1.138 3.000; O 0.310 -0.556 1.750; H 0.064 -2.177 2.991; H -0.174 -0.590 3.743; H 1.459 -1.143 3.343"}}, "rates": {"method": "Transition-state theory for this one path, with no tunnelling or recrossing. It's capped where the step or its reverse would outrun the collisions of hard spheres 5 Å across. It's the forward rate alone, in the high-pressure limit, so a small molecule at a reactor's pressure can be far slower, and a surface far faster. The rates aren't checked against measurements, and an error of 10 kJ/mol changes one 8-fold at 300 °C. The methods share their entropies, whose error can be tenfold too, and isn't in the spread.", "200 °C": {"log10_of_the_rate_per_s": {"ωB97M-V": -10.6, "PBE0-D3(BJ)": -12.1, "r²SCAN-D4": -12.4, "ωB97M(2)": -11.1, "CCSD(T)": -11.4}, "spread_across_methods_in_powers_of_ten": 1.8, "in_ωB97M-V": {"set_by": "the products' parting", "ΔH_kJ_per_mol": 260, "log10_of_the_prefactor_of_exp(−ΔH/RT)_per_s": 18.1}}, "300 °C": {"log10_of_the_rate_per_s": {"ωB97M-V": -5.5, "PBE0-D3(BJ)": -6.8, "r²SCAN-D4": -7.0, "ωB97M(2)": -5.9, "CCSD(T)": -6.2}, "spread_across_methods_in_powers_of_ten": 1.5, "in_ωB97M-V": {"set_by": "the products' parting", "ΔH_kJ_per_mol": 260, "log10_of_the_prefactor_of_exp(−ΔH/RT)_per_s": 18.2}}, "400 °C": {"log10_of_the_rate_per_s": {"ωB97M-V": -1.9, "PBE0-D3(BJ)": -3.0, "r²SCAN-D4": -3.2, "ωB97M(2)": -2.3, "CCSD(T)": -2.5}, "spread_across_methods_in_powers_of_ten": 1.3, "in_ωB97M-V": {"set_by": "the products' parting", "ΔH_kJ_per_mol": 259, "log10_of_the_prefactor_of_exp(−ΔH/RT)_per_s": 18.2}}}, "species": [{"species": "Sc(OMe)3", "name": "trimethoxoscandium", "formula": "C3H9O3Sc", "spin": "singlet", "starts_relaxed": {"by the learned potential": 32, "by DFT, until clearly higher": 1}, "in_PBE0-D3(BJ)": {"bonds_to_the_centre": [{"ligand": "OMe", "count": 3, "distances_Å": {"Sc–O": 1.87}, "bond_order": 0.89, "relaxed_force_constant_N_per_m": 346, "ligand's_intrinsic_charge_e": -0.48}], "angles_degrees": {"O–Sc–O": [120]}, "centre's_charge_e": {"intrinsic": 1.43, "Bader": 2.1}, "dipole_moment_D": 0.01, "highest_filled_level_eV": -7.2, "orbital_gap_eV": 5.87, "zero_point_energy_kJ_per_mol": 324.3, "entropy_at_298_K_J_per_mol_K": 458, "strongest_harmonic_infrared_bands_[cm⁻¹,km/mol]": [[231, 119], [586, 417], [1214, 1535], [2988, 412], [3049, 298]], "atoms_Å": "Sc 0.000 0.000 0.000; C -1.943 -1.863 -1.827; O -1.117 -1.078 -1.043; H -2.452 -1.264 -2.592; H -1.371 -2.644 -2.343; H -2.711 -2.360 -1.222; C 1.357 2.666 -1.278; O 0.778 1.531 -0.741; H 0.647 3.214 -1.909; H 2.223 2.410 -1.901; H 1.703 3.348 -0.492; C 0.608 -0.818 3.090; O 0.346 -0.459 1.780; H 0.444 -1.891 3.250; H -0.044 -0.275 3.785; H 1.645 -0.591 3.364"}}, {"species": "ScH(OMe)2", "name": "hydridodimethoxoscandium", "formula": "C2H7O2Sc", "spin": "singlet", "starts_relaxed": {"by the learned potential": 32, "by DFT, until clearly higher": 1}, "in_PBE0-D3(BJ)": {"bonds_to_the_centre": [{"ligand": "H", "count": 1, "distances_Å": {"Sc–H": 1.854}, "bond_order": 0.73, "relaxed_force_constant_N_per_m": 128, "ligand's_intrinsic_charge_e": -0.48}, {"ligand": "OMe", "count": 2, "distances_Å": {"Sc–O": 1.854}, "bond_order": 0.94, "relaxed_force_constant_N_per_m": 361, "ligand's_intrinsic_charge_e": -0.44}], "angles_degrees": {"H–Sc–O": [118], "O–Sc–O": [125]}, "centre's_charge_e": {"intrinsic": 1.36, "Bader": 2.03}, "dipole_moment_D": 2.74, "highest_filled_level_eV": -6.9, "orbital_gap_eV": 5.33, "zero_point_energy_kJ_per_mol": 229.3, "entropy_at_298_K_J_per_mol_K": 392, "strongest_harmonic_infrared_bands_[cm⁻¹,km/mol]": [[215, 264], [638, 308], [1207, 753], [1234, 274], [1517, 422]], "atoms_Å": "Sc 0.000 0.000 0.000; H -1.055 -1.426 -0.540; C 0.968 0.262 3.076; O 0.508 0.066 1.782; H 1.360 1.277 3.209; H 1.770 -0.445 3.315; H 0.162 0.111 3.801; C 0.939 2.255 -2.121; O 0.483 1.247 -1.284; H 1.795 2.779 -1.682; H 1.251 1.846 -3.088; H 0.151 2.992 -2.308"}}, {"species": "HCHO", "name": "formaldehyde", "formula": "CH2O", "smiles": "C=O", "spin": "singlet"}], "run_times": ["search over shapes, conformers and spins, with the learned potential OrbMol-v2, 3 runs (4 to 16 atoms): 12 to 61 s each on 4 vCPUs (AMD EPYC, Intel Xeon).", "PBE0-D3(BJ) relaxations and vibrations, in the DFT code (16 atoms): 193 s on 8 vCPUs (AMD EPYC).", "single points in four functionals, with PBE0's charges and bond orders, in the DFT code, 2 runs (16 atoms): 103 to 111 s each on 8 vCPUs (AMD EPYC).", "PBE0-D3(BJ) relaxations and vibrations, in the DFT code, 2 runs (4 to 12 atoms): 8 to 178 s each on 4 vCPUs (AMD EPYC).", "single points in four functionals, with PBE0's charges and bond orders, in the DFT code, 2 runs (4 to 12 atoms): 11 to 100 s each on 4 vCPUs (AMD EPYC).", "CCSD(T) in a triple-zeta basis, and MP2 in a quadruple-zeta one, in the DFT code, 3 runs (12 to 16 atoms): 49 to 247 s each on 16 vCPUs (AMD EPYC).", "CCSD(T) in a triple-zeta basis, and MP2 in a quadruple-zeta one, in the DFT code (4 atoms): 4 s on 4 vCPUs (AMD EPYC).", "search for the saddle point, with the learned potential OrbMol-v2 (16 atoms): 568 s on 4 vCPUs (AMD EPYC).", "PBE0-D3(BJ) saddle search and vibrations, in the DFT code (16 atoms): 94 s on 8 vCPUs (AMD EPYC)."]}